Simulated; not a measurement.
{"formula": "MgSiO3", "space_group": "P2_1/c", "property": "Seebeck coefficient against doping and temperature", "of": {"carriers": "holes"}, "method": {"name": "Boltzmann equation at a constant relaxation time, on HSE06's bands with spin–orbit coupling, as our own script fitted them to its levels and r²SCAN's", "program": "The DFT code and BoltzTraP2 26.3.1", "known_error": "In our only tests with gaps over 1 eV in r²SCAN, on three oxides and TiCoSb, whose gaps reach 2.2 eV, it fell short of all 14 measured coefficients, typically by a third. Our checks add no k-points between the lines that a note describes, so a value can occasionally be off by several times what they show, above all where many bands cross near an edge, as in a supercell."}, "notes": ["Each mass is that of one parabolic band with as many holes and the same conductivity or Seebeck coefficient.", "The values without an axis are for grains of all orientations side by side. In so low a symmetry the axes are the conductivity's principal ones, which are found anew at each doping and temperature.", "While one sign of carrier conducts, the coefficient depends on how the relaxation time changes with energy, and not on its length. The second set of values has scattering in proportion to the density of states, which in doped crystals missed measurements by more, nearly always falling short, and sometimes had the wrong sign.", "Doping only moves the Fermi level in the static crystal's bands, which is crude at 10²¹ per cm³. Phonon drag and polarons are left out, and whether the crystal can be so doped or so heated isn't calculated.", "The remaining notes are on the crystal's structure and ground state.", "The gap in r²SCAN is typically 20 to 30% too narrow, by our tests."], "caution": "Some of these results are doubtful; see the notes after them.", "values": {"net_doping_per_cm3": [1e+18, 1e+19, 1e+20, 1e+21], "seebeck_coefficient_microvolt_per_K": {"300 K": [705, 507, 309, 124], "600 K": [773, 575, 377, 182], "900 K": [805, 606, 408, 209]}, "seebeck_coefficient_with_scattering_by_density_of_states_microvolt_per_K": {"300 K": [673, 475, 278, 89], "600 K": [740, 541, 343, 148], "900 K": [776, 578, 379, 181]}, "seebeck_coefficient_by_axis_microvolt_per_K": {"best conducting": {"300 K": [705, 507, 309, 122], "600 K": [764, 566, 368, 170], "900 K": [791, 593, 394, 194]}, "second": {"300 K": [701, 503, 305, 118], "600 K": [774, 576, 378, 184], "900 K": [808, 609, 411, 213]}, "third": {"300 K": [712, 514, 318, 149], "600 K": [816, 618, 420, 230], "900 K": [850, 651, 453, 255]}}, "conductivity_over_relaxation_time_1e18_per_ohm_m_s": {"300 K": [0.0044, 0.044, 0.43, 3.7], "600 K": [0.0032, 0.032, 0.32, 2.9], "900 K": [0.0024, 0.024, 0.24, 2.2]}, "conductivity_over_relaxation_time_by_axis_1e18_per_ohm_m_s": {"best conducting": {"300 K": [0.0084, 0.084, 0.83, 7.3], "600 K": [0.006, 0.059, 0.59, 5.2], "900 K": [0.0042, 0.042, 0.42, 3.8]}, "second": {"300 K": [0.0033, 0.033, 0.33, 2.8], "600 K": [0.0024, 0.024, 0.23, 2.1], "900 K": [0.0018, 0.018, 0.18, 1.6]}, "third": {"300 K": [0.0014, 0.014, 0.13, 1.2], "600 K": [0.0012, 0.012, 0.12, 1.2], "900 K": [0.0011, 0.011, 0.11, 1.1]}}, "fermi_level_below_the_valence_band_top_eV": {"300 K": [-0.16, -0.1, -0.04, 0.04], "600 K": [-0.37, -0.25, -0.13, 0.01], "900 K": [-0.6, -0.42, -0.24, -0.05]}, "conductivity_mass_in_electron_masses": {"300 K": [6.5, 6.5, 6.6, 7.5], "600 K": [8.8, 8.8, 8.9, 9.9], "900 K": [12, 12, 12, 13]}, "seebeck_mass_in_electron_masses": {"300 K": [5.1, 5.1, 5.1, 4.7], "600 K": [4.4, 4.4, 4.3, 4.1], "900 K": [3.7, 3.7, 3.7, 3.5]}, "highest_power_factor_over_relaxation_time_1e10_W_per_m_K2_s": {"300 K": 6.2, "600 K": 9.4, "900 K": 9.6}, "doping_at_that_power_factor_per_cm3": {"300 K": 5e+20, "600 K": 1e+21, "900 K": 1e+21}, "seebeck_coefficient_at_that_power_factor_microvolt_per_K": {"300 K": 172, "600 K": 185, "900 K": 209}, "gap_of_these_bands_eV": 6.72}, "structure": {"cell": {"a": 9.375, "b": 8.81, "c": 5.166, "beta": 103.28}, "sites": [["Mg", "4e", 0.2441, 0.0127, 0.4573], ["Mg", "4e", 0.2489, 0.6536, 0.4652], ["Si", "4e", 0.0536, 0.1629, 0.825], ["Si", "4e", 0.4567, 0.159, 0.2527], ["O", "4e", 0.1057, 0.193, 0.1543], ["O", "4e", 0.1239, 0.6604, 0.7474], ["O", "4e", 0.1344, 0.0176, 0.7447], ["O", "4e", 0.3665, 0.6604, 0.1797], ["O", "4e", 0.3769, 0.5009, 0.6979], ["O", "4e", 0.3938, 0.2185, 0.5115]], "relaxed_in": "r²SCAN", "starting_structure": "a measured one from the Crystallography Open Database"}, "ground_state": {"method": "r²SCAN", "program": "dft", "energy_above_hull_meV_per_atom": 0, "magnetic_order": "none"}, "notes_on_the_results": {"notes": ["The holes are so heavy that they may hop rather than move in bands, which the calculation assumes.", "The bands are r²SCAN's, corrected by a fit to HSE06's own levels at 37 k-points. Near the edges the fit misses a point that is left out of it by about 1 meV, on average.", "The bands have a gap of 6.72 eV, against a gap of 5.64 eV in r²SCAN with spin–orbit coupling.", "Within 0.3 eV of their top, the valence bands have maxima at Γ (one valley), at the zone-boundary point k = (0, 0.5, 0) (one valley, 0.07 eV lower) and at a point near k = (0.48, 0.5, −0.32) (2 valleys, 0.26 eV lower). Here k is in the reciprocal axes of the conventional cell. Valleys with a barrier of under 15 meV between them count as one. Where two bands cross, the interpolation can make the crossing look like a valley.", "The sums count the calculated bands' states within 1.2 eV of the band edges, with BoltzTraP2's limit on the Fermi function's argument (fd._FD_XMAX) set to 60. For the second set, our script finds the mean squared velocity at each energy in bins of 0.005 meV, on up to eight randomly shifted k-meshes.", "BoltzTraP2 interpolated the bands from 702 k-points that symmetry leaves distinct, and misses further points near the edges by about 1 meV. The crystal's lattice planes lie up to 9.1 Å apart, so each k-point near a band edge was put on a line of 16 across the zone, at right angles to those planes. As a check, the sums were repeated with lines of half as many, and with a Fourier series that is smoother from one line to the next, each time with other random shifts. That changes the given tables of Seebeck coefficients and conductivities by 3% or less, with a coefficient's size taken as at least 86 μV/K and at most 500.", "The highest power factor is sought among the dopings of 10¹⁷ to 10²¹ per cm³ that give the coefficient the carriers' own sign, and leave the Fermi level within 0.5 eV of the gap. At 900 K it is still rising at one of those limits."]}, "run_times": {"this_property": ["r²SCAN+SOC single point with band energies, 15 runs (40 atoms, 24 k-points): from 27 s (bands at 7 k-points) to 3.2 min (bands at 59 k-points) on 16 vCPUs, summing to 24 min.", "Gaussian-process model of a hybrid's correction to the bands, 3 runs: 1 to 2 s each on 4 vCPUs (AMD EPYC), summing to 5 s.", "HSE06+SOC single point with band energies, 5 runs (40 atoms, 12 k-points, bands at 6 k-points, light settings): 2.5 to 3.4 min each on 32 vCPUs (AMD EPYC), summing to 14 min.", "BoltzTraP2, band interpolation and Boltzmann transport, 3 runs (40 atoms, 18 bands): from 39 s to 55 s (both of those: 702 irreducible k-points) on 4 vCPUs (AMD EPYC), summing to 2.3 min.", "BoltzTraP2, band interpolation and search for valleys (40 atoms, 18 bands, 119 irreducible k-points): 4 s on 4 vCPUs (AMD EPYC).", "Together these used 14 vCPU-hours."]}}